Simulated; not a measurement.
{"formula": "ZnCr2SnO6", "space_group": "R3", "property": "surface energy and band edges", "of": {"face": "(0 1 -1 2)", "terminations": ["2 O, with Zn at 0.27 Å beneath it as cut", "2 O, with 2 Cr at 0.37 Å beneath it as cut"]}, "method": {"name": "r²SCAN+U (U = 1 eV on Cr) on a slab", "program": "dft"}, "notes": ["The cut breaks 7.1 Cr–O (1.98 to 1.99 Å), 3.6 Sn–O (2.02 Å) and 3.6 Zn–O (2.01 Å) bonds per nm², for the two new faces together.", "The slab's two sides differ, so its energy and stress are their means, and any pair of numbers is in the order of the terminations.", "With a U, the d or f electrons at a face may have several states, and no other was sought.", "The slab is bare and stoichiometric. A learned potential (PET-OMat) chose its cut.", "The values leave out spin–orbit coupling.", "The remaining notes are on the crystal's structure and ground state.", "In our tests on oxides, the gap in r²SCAN with a U missed measured ones by 0.5 eV on average, and was about as often too wide as too narrow.", "r²SCAN+U can choose the wrong magnetic order, or give one to a crystal that really has none."], "caution": "Some of these results are doubtful; see the notes after them.", "values": {"mean_surface_energy_J_per_m2": null, "ionisation_energy_eV": null, "electron_affinity_eV": null}, "structure": {"cell": {"a": 5.142, "c": 13.744}, "sites": [["Zn", "3a", 0, 0, 0], ["Cr", "3a", 0, 0, 0.2149], ["Cr", "3a", 0, 0, 0.7165], ["Sn", "3a", 0, 0, 0.5111], ["O", "9b", 0.0388, 0.6853, 0.7877], ["O", "9b", 0.047, 0.3574, 0.2858]], "relaxed_in": "r²SCAN+U (U = 1 eV on Cr)", "starting_structure": "a calculated one from the Alexandria database", "slab": {"atoms": 50, "thickness_A": 18.7, "surface_cell": {"a": 5.14, "b": 5.46, "gamma": 90.0}}}, "ground_state": {"method": "r²SCAN+U", "program": "dft", "energy_above_hull_meV_per_atom": 104, "magnetic_order": "ferromagnetic"}, "notes_on_the_results": {"notes": ["Those differ slightly, which adds to the error of any difference between the runs, and can by itself fail a check.", "As cut, the slab has an electric field inside, from a polar cut or from charge that passes between its sides, and it wasn't relaxed. Another termination of this face needn't have one. Such a field tilts a slab's levels, and makes its energy depend on its thickness. So its figures are unreliable, and none is given as a value."], "on_the_method": {"known_error": "None applies, since it gives no value."}}, "run_times": {"this_property": ["The learned potential PET-OMat, first guess at the structure, which DFT may not use (10 atoms): 9 s on 4 vCPUs (Intel Xeon).", "The learned potential PET-OMat, screening and relaxations of candidate slabs, 6 runs (at most 96 atoms): from 41 s (1 face) to 4.9 min (14 faces) on 16 vCPUs, summing to 12 min.", "r²SCAN+U single point, 26 runs (spin-polarised): from 19 s (40 atoms, 9 k-points, cell with vacuum) to 16 min (60 atoms, 88 k-points, cell with vacuum) on 16 vCPUs, summing to 1.9 h.", "r²SCAN+U single point, 7 runs (10 atoms, spin-polarised): from 34 s (96 k-points) to 3.5 min (360 k-points) on 4 vCPUs (Intel Xeon), summing to 7.5 min.", "r²SCAN+U single point, 2 runs (50 atoms, spin-polarised, cell with vacuum): 2.2 min (16 k-points) and 10 min (121 k-points) on 16 vCPUs (Intel Xeon).", "r²SCAN+U relaxation in a fixed cell, 9 runs (spin-polarised, cell with vacuum): from 77 s (40 atoms, 9 k-points, 6 steps) to 12 min (80 atoms, 15 k-points, 8 steps) on 16 vCPUs (Intel Xeon), summing to 39 min.", "HSE06 single point (10 atoms, 4×4×4 k-mesh, spin-polarised): 21 s on 16 vCPUs (Intel Xeon).", "r²SCAN+U single point with band energies (10 atoms, 4×4×4 k-mesh, bands at 1 k-point, spin-polarised): 15 s on 4 vCPUs (Intel Xeon).", "r²SCAN+U single point with band energies, 3 runs (spin-polarised, cell with vacuum): from 4.2 min (80 atoms, 24 k-points, bands at 22 k-points) to 5.4 min (80 atoms, 12 k-points, bands at 22 k-points) on 16 vCPUs, summing to 14 min.", "HSE06 single point, 4 runs (spin-polarised, cell with vacuum): from 4.6 min (50 atoms, 8 k-points) to 9.6 min (40 atoms, 12 k-points) on 16 vCPUs, summing to 26 min.", "Together these used 58 vCPU-hours.", "These runs were for 7 cuts of its faces together."]}}